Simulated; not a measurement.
{"fragment": "O3", "formula": "O3", "covered_by": "CH2CHCH2*, 3 in the cell, or 2.9 a nm²", "face": "Ir(111)", "about": "Part of a network of reactions for the thermal atomic layer deposition of Ir on itself. The slab was cut from the crystal at rev-vdW-DF2's lattice (a = 3.859 Å), and is 11.1 Å thick, with its lowest 67% of atoms held. In rev-vdW-DF2's tests of this slab with Cl, CO and an adatom, a finer k-mesh than the energies' moved an energy of adsorption by up to 0.02 eV (1.0%), a wider cell (where the site was the same) by 0.05 eV (2.3%), and more held layers by 0.06 eV (2.9%), where the percentages are of those energies' mean size.", "method": "Plane-wave PAW DFT in our DFT code. rev-vdW-DF2 made the structures and vibrations, from starts that learned potentials proposed, and r²SCAN+rVV10, optB88-vdW and RPBE are single points on those structures. optB88-vdW is close kin to rev-vdW-DF2, so their agreement shows little. RPBE has no dispersion, so it binds large fragments too weakly, to the slab and to each other. A star marks what is adsorbed. Energies are electronic, with no zero-point energy unless they say so. PET-MAD ran with D3 dispersion. The slab is Ir96, with its lowest 64 atoms held, in a cell of 1.03 nm² by 30 Å, with a dipole correction. Its k-mesh is 2×2 shifted for structures and 3×3 shifted for energies, which are extrapolated from a Gaussian smearing of 0.2 eV. Each energy had a search for lower electronic states. rev-vdW-DF2's also tested for a magnet, and the other methods have spin only where it found one. In a bond or a structure the slab's atoms are marked (s) and the layer's (l), and z is from the slab's highest atom under the layer alone. Atoms count as bonded within 1.22 times the sum of their covalent radii plus 0.1 Å, and hollows of different stacking aren't told apart. Wavenumbers are with the slab held still, so by the reduced mass the stretch of a bond to one of its atoms is too low, by up to about half where that atom is much the lighter. The layer is held still too, so the stretch of a heavy atom's bond to one of its light atoms can be several times too low. The layer's copies are spectators, and whatever the equation names is added to them. Every structure has that same count, which stay whole on the slab but are arranged anew, and its energy is taken against the layer alone, as its own search arranged it, which needn't be the lowest way. What is added can squeeze the spectators into the rest of a small cell, which can cost more than on a wide face at this coverage. Only a metal atom that is added, bare or in a complex, may bond to spectators, and not if one of its ligands is their like. Any other bond to one counts as another species, and so as another step. Whether such a layer would form, or last at a process's temperature, isn't tested here.", "the_layer_alone_in_rev-vdW-DF2": {"copies_by_their_bonds": {"C to 1 Ir (×3)": 3}}, "known_errors": ["Against 9 binding energies of H, O and small molecules on Ru, Rh and Ir, derived from measurements, the mean absolute error was 0.33 eV (29% of the mean size) in rev-vdW-DF2, 0.49 (43%) in r²SCAN+rVV10, 0.33 (29%) in optB88-vdW and 0.29 (25%) in RPBE. In rev-vdW-DF2, all of them were too strong. RPBE's error is mostly that of NH₃ and two alkanes, which it binds too weakly or not at all. In rev-vdW-DF2, 7 differences between them of over 0.2 eV (0.61 on average) were 25% off, and 100% had the right sign. So rev-vdW-DF2 missed our pass mark (0.2 eV and 25%, with differences under 50% off and 85% right in sign). Trends between faces are barely tested. No measured case had a halogen, a precursor or a large ligand, or was on Mo or a compound.", "That check is of clean faces. Among spectators only two values were checked, water's binding among O on Ru and CO's barrier to burning among O on Rh (with 0.44 of a layer, against the measured 0.5), and the mean absolute error was 0.18 eV (20% of the mean size) in rev-vdW-DF2, 0.33 (37%) in r²SCAN+rVV10, 0.18 (21%) in optB88-vdW and 0.27 (30%) in RPBE. These are too few for a pass.", "A lower arrangement may exist. A fragment that is no step's reactant has seldom had such a start.", "Of 161 random states and tops on covered faces, a search twice as long from another seed found one lower by over 0.1 eV for 29 (18%), by 1.12 eV at most, and only a higher one for 25. It found one for 1 of the 2 that had none.", "In 14 random cases with no spin in the narrower cells, VASP's r²SCAN+rVV10 gave the saddles' heights over their two ends within 0.008 eV of this program's on average (1.0% of their mean size), and 0.04 eV at worst."], "search": "The learned potential PET-MAD relaxed 56 starts, and then 32 changes to the lowest. The starts brought the free molecule down onto the layer or into a hole in it, or took its poses from the clean face, so a lower form may lie behind a barrier. One more had DFT's state on the clean face, held while the spectators settled. Some were set aside, as it broke up (25 starts); a spectator broke up (1 start). Another learned potential relaxed the lowest again. DFT relaxed 7 of the proposed structures.", "reaction": "O3(g) → O3*", "its_energy_eV": {"covered": {"rev-vdW-DF2": -2.97, "r²SCAN+rVV10": -3.44, "optB88-vdW": -3.01, "RPBE": -1.56, "range": "1.88 eV, 68% of their mean size (0.47 eV without RPBE)", "signs": "agree"}}, "entrance": "PET-MAD pressed the molecule through the layer onto the slab and lifted it off in several ways, and DFT relaxed only the highest point of the lowest one or two, with the height of its centre held and springs that keep its bonds from stretching far, which can raise it. A point whose layer then moved by over 0.8 Å is passed over, so the easiest way in may be lower. It lay 4.2 Å from the slab, and at -0.81 eV against the free molecule in rev-vdW-DF2. So no clear barrier over the gas was seen, but the potential may hide one further in. The layer moved by up to 0.6 Å in that relaxation, so a point further in may lie higher.", "in_rev-vdW-DF2": {"bonded": "O to 1 Ir (×2)", "bonds_to_the_slab_Å": {"O1–Ir(s)": [2.02], "O3–Ir(s)": [1.99]}, "own_bonds_Å": {"O1–O2": 1.41, "O2–O3": 1.48}, "bader_charge_e": -0.94, "bader_charges_e": {"O1": -0.42, "O2": -0.07, "O3": -0.45}, "work_function_eV": {"the_layer_alone": 4.14, "with_it": 4.59}, "wavenumbers_cm-1": "89 153 172 213 310 431 505 560 756", "to_the_nearest_spectators_Å": ["O1–H(l) 2.22", "O3–H(l) 2.28", "O3–H(l) 2.38"], "structure_Å": "O1 0.00 0.00 1.82; O2 -0.11 -1.38 2.12; O3 1.18 -2.02 1.79; Ir(s) 0.04 0.30 -0.17; Ir(s) 1.42 -2.10 -0.18; H(l) 0.81 1.97 2.45; H(l) 3.32 -2.49 2.41; H(l) 1.45 -4.34 2.21"}, "notes": ["So that value says nothing of the layer's effect, and isn't given."], "doubts": ["Some of these results are doubtful; see the notes after them."], "notes_on_the_results": {"doubts": ["In rev-vdW-DF2 4 of 7 starts of O3* didn't stay as they were. The lowest of those became O2* + O*, 1.19 eV below the given state, which may be short-lived.", "On PET-MAD 26 of 56 starts of O3* broke up, so it may split where it reaches the slab, as most of those starts put it in a ready hole in the layer. Its state is only the lowest that stayed whole."]}, "run_times": ["a search for a fragment's layers with the learned potential PET-MAD (152 atoms): 3,305 s on 16 vCPUs (AMD EPYC).", "anneals by molecular dynamics, and relaxations with a learned potential, and not DFT (120 atoms): 92 s on one shared H100.", "relaxations with a learned potential, and not DFT, 2 runs (120 to 123 atoms): 1 to 2 s each on one shared H100.", "rev-vdW-DF2 relaxation of a slab in our DFT code, 12 runs (120 to 123 atoms): 122 to 767 s each on 16 vCPUs (AMD EPYC, Intel Xeon).", "rev-vdW-DF2 single point on a slab in our DFT code, with a search for lower electronic states, 4 runs (120 to 123 atoms): 51 to 1,493 s each on 16 vCPUs (AMD EPYC, Intel Xeon).", "a search for a fragment's poses with the learned potential PET-MAD (99 atoms): 410 s on 16 vCPUs (AMD EPYC).", "a search for a fragment's poses among spectators with the learned potential PET-MAD (123 atoms): 1,509 s on 16 vCPUs (Intel Xeon).", "a search for spectators' places around a held fragment with the learned potential PET-MAD (123 atoms): 176 s on 16 vCPUs (AMD EPYC).", "r²SCAN+rVV10 single point on a slab in our DFT code, with a search for lower electronic states, 2 runs (120 to 123 atoms): 239 to 774 s each on 16 vCPUs (AMD EPYC, Intel Xeon).", "optB88-vdW single point on a slab in our DFT code, with a search for lower electronic states, 2 runs (120 to 123 atoms): 102 to 108 s each on 16 vCPUs (AMD EPYC).", "RPBE single point on a slab in our DFT code, with a search for lower electronic states, 2 runs (120 to 123 atoms): 60 to 97 s each on 16 vCPUs (AMD EPYC).", "rev-vdW-DF2 force constants of an adsorbate by finite differences in our DFT code (123 atoms): 668 s on 16 vCPUs (AMD EPYC).", "rev-vdW-DF2 relaxation with a molecule's height held in our DFT code, with the learned potential PET-MAD choosing the steps, 2 runs (123 atoms): 703 to 977 s each on 16 vCPUs (Intel Xeon).", "r²SCAN+rVV10 single point on a slab in our DFT code, with a search for lower electronic states (123 atoms): 1,759 s on 32 vCPUs (AMD EPYC).", "optB88-vdW single point on a slab in our DFT code, with a search for lower electronic states (123 atoms): 241 s on 32 vCPUs (AMD EPYC).", "RPBE single point on a slab in our DFT code, with a search for lower electronic states (123 atoms): 176 s on 32 vCPUs (AMD EPYC)."]}